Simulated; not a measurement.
{"formula": "Mg3Ag3AuZn2", "space_group": "P-62m", "property": "optical response and colour of a metal", "method": {"name": "r²SCAN", "program": "dft", "known_error": "In our tests on 21 metals, its reflectance near 633 nm missed the measured one by 4 percentage points in the median, but by 19 to 28 in copper, TiN and AuAl₂, and in an earlier test by 38 in VN."}, "notes": ["The spectrum is that of independent particles, without local fields or spin–orbit coupling. The free electrons' damping isn't calculated, but taken as 0.1 eV. The transitions between bands are smeared by 0.1 eV, and their lifetimes, which would smooth peaks and dips, are left out.", "A reflectance is a flat surface's at normal incidence, and the colour is that of its mirror reflection in daylight. They and ε are means over polarisations. The film is free-standing and has that mean ε, and the sunlight is AM1.5G. The sphere is far smaller than the wavelength, and a value for a range is a mean over photon energy. The dip is the lowest clear local minimum from 390 to 750 nm, and its place is only rough.", "r²SCAN puts the filled d bands of Ag too high, so any transitions from them begin too low, in a true metal by some tenths of an eV.", "The lowest plasmon is taken as the first energy at which ε₁ rises through zero with an ε₂ under 2, or under 5 if that zero is sharp. The strongest peak of energy loss can lie far higher. Over 8 eV ε₁ often grazes zero, so the plasmon can be many eV wide, and another zero could have counted. Its energy hasn't been tested against measurement."], "structure": {"cell": {"a": 7.786, "c": 2.938}, "sites": [["Mg", "3f", 0.293, 0, 0], ["Ag", "3g", 0.6185, 0, 0.5], ["Au", "1b", 0, 0, 0.5], ["Zn", "2c", "1/3", "2/3", 0]], "relaxed_in": "r²SCAN", "starting_structure": "a calculated one from the Alexandria database"}, "values": {"unscreened_plasma_energy_of_free_electrons_eV": 6.28, "least_unscreened_plasma_energy_over_polarisations_eV": 5.66, "polarisation_of_plasmon_and_onset": "across c", "lowest_plasmon_eV": 9.17, "interband_onset_eV": null, "reflectance_percent": {"450 nm": 71, "550 nm": 71, "633 nm": 75, "650 nm": 77}, "permittivity_at_633_nm": {"ε1": -18, "ε2": 13}, "dip_in_reflectance": {"wavelength_nm": 510, "reflectance_percent": 70}, "interband_ε2": {"0.5 eV": 69, "0.75 eV": 72, "1 eV": 71, "1.25 eV": 47, "1.5 eV": 28, "2 eV": 13, "3 eV": 9.3, "5 eV": 2.5}, "plasmonic_quality_−ε1/ε2_at_633_nm": 1.3, "colour_CIELAB": {"L*": 88, "a*": 2, "b*": 1, "C*": 2}, "sunlight_absorbed_by_an_opaque_piece_percent": 21, "daylight_through_a_10_nm_film_percent": 25, "width_of_hyperbolic_range_eV": 0.0, "absorption_of_a_small_sphere_in_water_um2_per_um3": {"400 to 700 nm": 13, "700 to 1350 nm": 2.0}, "mean_interband_ε2_from_800_to_2500_nm": 58}, "ground_state": {"method": "r²SCAN", "program": "dft", "energy_above_hull_meV_per_atom": 66, "magnetic_order": "none"}, "notes_on_the_results": {"notes": ["The free electrons' plasma energy is 6.28 eV (6.6 across c and 5.7 along c). The plasmon is given for light polarised across c, where the crystal conducts best. With the transitions between bands, the lowest plasmon lies at 9.17 eV, where that polarisation's ε₁ rises through zero and ε₂, with the free electrons' part, is 1.5.", "For light polarised across c, the ε₂ of the transitions between bands is already over 1 at 0.3 eV, the lowest energy that is looked at, so no onset is given. A clear window, in which it stays under 1 just above the plasmon, is looked for only where the plasmon lies under 5 eV.", "At 633 nm, by axis, ε is −11 + 12i across c and −31 + 15i along c. Depending on the polarisation, it reflects 69% across c and 86% along c, a contrast of 18 points by the unrounded values.", "Between 0.5 and 5 eV, a small sphere of it in water absorbs with its most prominent peak at 4.74 eV, where its cross-section for each volume is 197 μm² per μm³ and ε is −3.1 + 2.3i for the polarisation that absorbs most. The sphere's plasmon needs ε₁ near −3.5 and a small ε₂.", "From 0.67 eV to 0.99 eV, ε₁ is negative for one polarisation and positive for another. But to count as hyperbolic it has to be larger in size than ε₂ in both, and no such range is 0.05 eV wide. Within that stretch it comes nearest at 0.80 eV, where ε is −63 + 81i across c and 17 + 85i along c."]}, "run_times": {"this_property": ["r²SCAN single point with independent-particle optics (9 atoms, 540 k-points, 113 bands, k·p interpolation between the k-points): 96 s on 4 vCPUs (AMD EPYC)."]}}